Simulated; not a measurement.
{"formula": "TlUCl6", "space_group": "C2/m", "property": "effective masses", "method": {"name": "r²SCAN+U without spin–orbit coupling or phonons, as the bare bands' conductivity masses, averaged over each edge's carriers at 300 K", "program": "The DFT code and BoltzTraP2 26.3.1"}, "notes": ["A carrier's mass is the harmonic mean over directions.", "The distance to the next band is the least at one k-point, among the states within 0.1 eV of the edge.", "The masses are averaged over magnetic domains.", "The moments are held in their order, which a real crystal may have lost at 300 K. Another order, even of nearly the same energy, can halve or double a heavy mass.", "Values are capped at 50 mₑ. A heavier mass is only rough, and the interpolation's noise can make it far too light.", "These masses can depend strongly on the U, and with the same U two codes differed by a quarter in one of our tests. Real carriers in such a crystal may hop as small polarons, which are left out.", "In reality an actinide's 5f bands are much changed by spin–orbit coupling and by correlation, which are left out, so the figures for any edge that is made of them are only a rough guide.", "The remaining notes are on the crystal's structure and ground state.", "The ground state's moments on uranium are the spins alone, without the orbital moments that spin–orbit coupling brings. The real moments on uranium, and their order, may be quite different, or they may vanish.", "In our tests on UO₂, CeO₂ and CeF₃, the gap in r²SCAN+U was about 1 to 3 eV too narrow (against the measured gaps in Chen and Kaltsoyannis, J. Phys. Chem. C 126, 11426, 2022; Lukens et al., Chemical Science, 2023; and Itoh et al., Journal of Luminescence, 2009).", "With spin–orbit coupling a gap in r²SCAN+U is usually too narrow, so it needn't be nearer the real one than the gap without.", "r²SCAN+U can choose the wrong magnetic order, or give one to a crystal that really has none."], "caution": "Some of these results are doubtful; see the notes after them.", "values": {"electron_mass_mₑ": 12, "electron_masses_by_direction_mₑ": {"at 14° from the normal to the ab plane": 6.0, "along b": 13, "at 14° from a": "over 50"}, "electron_density_of_states_mass_mₑ": 14, "effective_density_of_conduction_states_at_300_K_per_cm3": 1.3e+21, "distance_to_the_next_conduction_band_of_its_spin_eV": 0.0, "hole_mass_mₑ": "over 50", "hole_masses_by_direction_mₑ": {"at 5° from [10−1]": "over 50", "along b": "over 50", "at 8° from [101]": "over 50"}, "hole_density_of_states_mass_mₑ": 27, "effective_density_of_valence_states_at_300_K_per_cm3": 3.5e+21, "distance_to_the_next_valence_band_of_its_spin_eV": 0.1}, "structure": {"cell": {"a": 8.557, "b": 9.199, "c": 6.85, "beta": 109.67}, "sites": [["Tl", "2a", 0, 0, 0], ["U", "2d", 0, 0.5, 0.5], ["Cl", "4i", 0.208, 0, 0.5112], ["Cl", "8j", 0.0882, 0.3082, 0.7819]], "relaxed_in": "r²SCAN+U (U = 1 eV on uranium)", "starting_structure": "a calculated one from the Open Quantum Materials Database"}, "ground_state": {"method": "r²SCAN+U", "program": "dft", "energy_above_hull_meV_per_atom": 0, "magnetic_order": "antiferromagnetic"}, "notes_on_the_results": {"notes": ["Electrons: 5.95 mₑ at 14° from the normal to the ab plane, 12.6 along b and 78 at 14° from a, with a harmonic mean of 11.5. Their density-of-states mass, with all bands and valleys, is 13.8 mₑ. At the edge's own wavevector, the next band of its spin lies 0.08 eV higher. Among the states within 0.1 eV of the edge, that vertical distance falls to zero.", "Holes: 1100 mₑ at 5° from [10−1], 1400 along b and 3100 at 8° from [101], with a harmonic mean of 1500. Their density-of-states mass, with all bands and valleys, is 26.7 mₑ. At the edge's own wavevector, the next band of its spin lies 0.15 eV lower. Among the states within 0.1 eV of the edge, that vertical distance falls to about 0.10 eV.", "HSE06 puts a band edge in another valley, so the masses may differ from these.", "The magnetic cell is twice as large as the crystal's primitive cell. That folds the bands, so the next band can be the same one, brought from another wavevector."], "on_the_method": {"known_error": "We have no test on magnets or on bands as narrow as its electrons' and holes', whose masses depend strongly on the functional and the U, and whose real carriers often hop as small polarons."}}, "run_times": {"this_property": ["r²SCAN+U single point with band energies, 5 runs (16 atoms, 80 k-points, spin-polarised): from 43 s (bands at 61 k-points) to 7.2 min (bands at 320 k-points) on 16 vCPUs (Intel Xeon), summing to 14 min.", "BoltzTraP2, band interpolation and Boltzmann transport (16 atoms, 30 bands, 316 irreducible k-points): 6 s on 4 vCPUs (AMD EPYC).", "Together these used 3.8 vCPU-hours."]}}